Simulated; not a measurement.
{"formula": "Fe3Al", "space_group": "I4/mmm", "property": "Bader charges", "method": {"name": "r²SCAN, with Bader's analysis of the density", "program": "our DFT code", "known_error": "In our tests on over 100 crystals, our DFT code's and VASP's mean charges of an element differed by 0.01 e in the median, and by about 0.3 e at most, in perchlorates, where our DFT code's match a calculation with all the electrons."}, "notes": ["Sites are numbered by element in the order of the structure's list, and are given only where an element's atoms differ by 0.05 e or more.", "A Bader charge is not an oxidation state: in a salt it's usually smaller, and in an alloy it also counts how the atoms share the space.", "Our own script averages the atoms' charges, and gives any maximum of the density on a bond between two like atoms of a non-metal or metalloid to those atoms.", "Electrons between the atoms, as in an electride, count as an atom's unless the density has a maximum there.", "The remaining notes are on the crystal's structure and ground state.", "r²SCAN puts the magnetic metals Cr, Fe and Co too low in energy beside many of their compounds, so one that has been made can seem unstable, most of all where that element is among its competing phases.", "r²SCAN can give a metal moments that are too large, or that the real one lacks, and can choose the wrong order."], "caution": "The crystal's structure or ground state is in some doubt; see the notes after the results.", "values": {"mean_charges_e": {"Fe": -0.47, "Al": 1.4}, "charges_of_unlike_sites_e": {"Fe1": -0.56, "Fe2": -0.68, "Fe3": -0.17}, "mean_basin_volumes_Å3": {"Fe": 13.7, "Al": 7.5}}, "structure": {"cell": {"a": 3.861, "c": 13.059}, "sites": [["Fe", "4c", 0, 0.5, 0], ["Fe", "4d", 0, 0.5, 0.25], ["Fe", "4e", 0, 0, 0.1265], ["Al", "4e", 0, 0, 0.3725]], "relaxed_in": "r²SCAN", "starting_structure": "a calculated one from the Alexandria database"}, "ground_state": {"method": "r²SCAN", "program": "our DFT code", "energy_above_hull_meV_per_atom": 30, "magnetic_order": "ferromagnetic"}, "notes_on_the_results": {"notes": ["The remaining notes are on the crystal's structure and ground state.", "The crystal lies 30 meV per atom above another structure of this formula, one from our own calculations in space group R-3m."]}, "run_times": {"this_property": ["Our DFT code, r²SCAN single point with Bader charges (8 atoms, 972 k-points, spin-polarised): 76 s on 4 vCPUs (AMD EPYC)."]}}